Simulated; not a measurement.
{"formula": "Cs2Rb(CO3)2", "space_group": "C2/m", "property": "relaxed structure and formation energy", "method": {"name": "r²SCAN", "program": "dft", "known_error": "On oxides and halides in our tests, it missed measured formation enthalpies by 0.07 eV per atom and volumes by 1% on average. Its competing phases and elements may have used any of our builds. Put on one zero, their energies agreed within 0.13 meV per atom in nine of ten, but about one magnetic run in fifty ended in another state."}, "notes": ["The hull is built from a list of measured and predicted phases of these elements, in the same method. Most of those were relaxed by a learned potential and then loosely by DFT, which in a few left the potential's cell as it was.", "The states at the Fermi level are averaged over about 0.1 eV.", "A label such as O1 counts that element's sites, in the structure's order.", "The formation energy is relative to bcc Cs, bcc Rb, graphite and O₂ molecules.", "Our list of phases has no other structure of this formula, so none was compared.", "r²SCAN can give a metal moments that are too large, or that the real one lacks, and can choose the wrong order."], "caution": "Some of these results are doubtful; see the notes after them.", "structure": {"cell": {"a": 11.024, "b": 6.023, "c": 7.608, "beta": 122.73}, "sites": [["Cs", "4i", 0.2097, 0, 0.684], ["Rb", "2a", 0, 0, 0], ["C", "4i", 0.4406, 0, 0.2498], ["O", "4i", 0.3067, 0, 0.1852], ["O", "8j", 0.0075, 0.3159, 0.28]], "relaxed_in": "r²SCAN", "before_relaxation": {"source": "a calculated one from the Alexandria database", "space_group": "C2/m", "cell": {"a": 11.077, "b": 6.04, "c": 7.955, "beta": 120.69}, "sites": [["Cs", "4i", 0.2037, 0, 0.6787], ["Rb", "2a", 0, 0, 0], ["C", "4i", 0.4448, 0, 0.2452], ["O", "4i", 0.3108, 0, 0.1761], ["O", "8j", 0.012, 0.3144, 0.2786]]}}, "values": {"formation_energy_eV_per_atom": -1.728, "energy_above_hull_meV_per_atom": 19, "cohesive_energy_eV_per_atom": 4.85, "band_gap_eV": 0.0, "states_at_fermi_level_per_eV_per_atom": 0.9, "unenhanced_sommerfeld_coefficient_mJ_per_K2_per_mol_of_atoms": 2.12, "density_g_per_cm3": 3.68, "volume_Å3_per_atom": 19.32, "magnetic_order": "ferromagnetic", "kind_of_order_is_decided_in_this_method": false, "net_moment_μB_per_formula_unit": 1.0, "dimensions_of_bonding": 3, "is_polar": false, "nearest_neighbours_Å": {"C–O": 1.28, "Rb–O": 2.82, "Cs–O": 3.18}, "neighbours": {"Cs": "9 O at 3.18 to 3.36 Å and 4 C (2 at 3.60, 1 at 3.61 and 1 at 3.63 Å) [2 more C at 4.26 Å]", "Rb": "6 O (4 at 2.82 and 2 at 2.88 Å) [RbO₆ octahedron, angles 85 to 95°]", "C": "3 O at 1.28 Å and 4 Cs (2 at 3.60, 1 at 3.61 and 1 at 3.63 Å)", "O1": "1 C at 1.28 Å, 1 Rb at 2.88 Å and 3 Cs (2 at 3.21 and 1 at 3.36 Å)", "O2": "1 C at 1.28 Å, 1 Rb at 2.82 Å and 3 Cs (2 at 3.18 and 1 at 3.26 Å)"}, "shortest_distances_of_other_pairs_Å": {"Cs–Cs": 3.9}, "lowest_mixture_of_other_formulas": [{"formula": "Cs2C2O5", "space_group": "P2_1", "share_of_atoms": 0.409, "formation_energy_eV_per_atom": -1.755, "structure_is_from": "our own calculations"}, {"formula": "Cs2CO3", "space_group": "P2_1/c", "share_of_atoms": 0.273, "formation_energy_eV_per_atom": -1.882, "structure_is_from": "the Materials Project"}, {"formula": "Rb2CO3", "space_group": "P2_1/c", "share_of_atoms": 0.273, "formation_energy_eV_per_atom": -1.885, "structure_is_from": "the Materials Project"}, {"formula": "O2", "space_group": "C2/m", "share_of_atoms": 0.045, "formation_energy_eV_per_atom": -0.028, "structure_is_from": "the Materials Project"}], "energy_above_that_mixture_meV_per_atom": 19}, "notes_on_the_results": {"notes": ["DFT reaches this structure both by itself and after a learned potential has taken the relaxation's first steps. No distortion of lower symmetry was looked for, except any that an order of spins or orbitals brings, so the crystal may be unstable against one.", "The relaxed crystal is itself among the listed phases, one from Alexandria.", "The magnetic order is undecided, since a rougher run with opposed spins, which are slight within the atomic spheres, ended near or below parallel spins and wasn't followed up.", "Its Fermi level lies less than 0.1 eV above a gap of about 0.7 eV, with 1 electron between them for every 11 atoms, and less than 0.1 eV below a gap of about 4.7 eV, with 1 hole between them for every 11 atoms. The crystal's carriers and moments are those of holes in its anions' p bands. A functional without exact exchange spreads such holes too far, and so can a hybrid on the same symmetric structure. A real crystal would probably trap them, on single anions or in bonds between two, and not be a magnetic metal."]}, "run_times": {"relaxation_and_ground_state": ["The learned potential PET-MAD, first guess at the structure, which DFT may not use (11 atoms): 14 s on 4 vCPUs (AMD EPYC).", "r²SCAN single point, 3 runs (11 atoms): from 11 s (144 k-points, light settings) to 14 s (45 k-points, spin-polarised) on 4 vCPUs (Intel Xeon), summing to 39 s.", "r²SCAN single point, 10 runs: from 4 s (11 atoms, 144 k-points, spin-polarised, light settings) to 23 s (11 atoms, 400 k-points, spin-polarised) on 16 vCPUs, summing to 99 s.", "r²SCAN relaxation, 3 runs (11 atoms, spin-polarised): from 6 s (72 k-points, 6 steps) to 30 s (180 k-points, 7 steps) on 16 vCPUs, summing to 46 s.", "r²SCAN single point with band energies, 2 runs (11 atoms, 400 k-points, spin-polarised): 17 s (bands at 5 k-points) and 32 s (bands at 300 k-points) on 16 vCPUs (Intel Xeon).", "Together these used 55 vCPU-minutes."]}}